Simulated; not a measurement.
{"formula": "Ba7PSe5", "space_group": "Cmcm", "property": "magnetic ground state among collinear orders", "method": {"name": "r²SCAN+rVV10", "program": "dft", "known_error": "On metals with no moment on V to Ni or in an f shell in our tests, it told rightly whether a magnet has a net moment or is an antiferromagnet in 4 of 7, gave moments to 7 of 18 that have no magnetic order, and made weak magnets' moments several times too large. Its competing phases and elements may have used any of our builds. Put on one zero, their energies agreed within 0.13 meV per atom in nine of ten, but about one magnetic run in fifty ended in another state."}, "values": {"magnetic_order": "none", "kind_of_order_is_decided_in_this_method": true, "net_moment_μB_per_formula_unit": 0.0}, "structure": {"cell": {"a": 4.597, "b": 15.449, "c": 26.958}, "sites": [["Ba", "4c", 0, 0.4346, 0.25], ["Ba", "8f", 0, 0.0878, 0.6086], ["Ba", "8f", 0, 0.1887, 0.1802], ["Ba", "8f", 0, 0.3634, 0.5366], ["P", "4c", 0, 0.7943, 0.25], ["Se", "4a", 0, 0, 0], ["Se", "8f", 0, 0.275, 0.0745], ["Se", "8f", 0, 0.4534, 0.6495]], "relaxed_in": "r²SCAN+rVV10", "starting_structure": "a calculated one from the Alexandria database"}, "ground_state": {"method": "r²SCAN+rVV10", "program": "dft", "energy_above_hull_meV_per_atom": 47}, "notes_on_the_results": {"notes": ["No moments survive from a start with parallel spins.", "The ground state's Fermi level lies about 0.4 eV above a gap of about 1.5 eV, with 2 electrons between them for every 26 atoms."]}}